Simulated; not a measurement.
{"formula": "PdPtTe3", "space_group": "R-3m", "property": "Bader charges", "method": {"name": "r²SCAN+rVV10, with Bader's analysis of the density", "program": "our DFT code", "known_error": "In our tests on over 100 crystals, our DFT code's and VASP's mean charges of an element differed by 0.01 e in the median, and by about 0.3 e at most, in perchlorates, where our DFT code's match a calculation with all the electrons."}, "notes": ["Sites are numbered by element in the order of the structure's list, and are given only where an element's atoms differ by 0.05 e or more.", "A Bader charge is not an oxidation state: in a salt it's usually smaller, and in an alloy it also counts how the atoms share the space.", "Our own script averages the atoms' charges, and gives any maximum of the density on a bond between two like atoms of a non-metal or metalloid to those atoms.", "Electrons between the atoms, as in an electride, count as an atom's unless the density has a maximum there.", "The values leave out spin–orbit coupling."], "structure": {"cell": {"a": 4.028, "c": 50.838}, "sites": [["Pd", "6c", 0, 0, 0.1531], ["Pt", "6c", 0, 0, 0.0518], ["Te", "6c", 0, 0, 0.2543], ["Te", "6c", 0, 0, 0.3586], ["Te", "6c", 0, 0, 0.4627]], "relaxed_in": "r²SCAN+rVV10", "starting_structure": "a calculated one, made by putting other elements into a structure from the Materials Project or the Crystallography Open Database and relaxing it with the learned potential PET-OMat"}, "values": {"mean_charges_e": {"Pd": -0.17, "Pt": -0.46, "Te": 0.21}, "charges_of_unlike_sites_e": {"Te1": 0.26, "Te2": 0.23, "Te3": 0.13}, "mean_basin_volumes_Å3": {"Pd": 17.8, "Pt": 21.0, "Te": 26.7}}, "ground_state": {"method": "r²SCAN+rVV10", "program": "our DFT code", "energy_above_hull_meV_per_atom": 13, "magnetic_order": "none"}, "run_times": {"this_property": ["Our DFT code, r²SCAN+rVV10 single point with Bader charges (10 atoms, 400 k-points): 14 s on 16 vCPUs (AMD EPYC)."]}}